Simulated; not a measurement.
{"series": "The residual resistivity of amorphous Ru–Ta–C with about 10 at.% C", "what_changes": "the share of Ta, in place of Ru", "about": "These values are gathered from the members' own records, and the series may have further members that aren't given here. A pair of members is compared in the methods that have both. The methods disagree on it if two put it in opposite orders, each by more than any stated margin, and it's otherwise too close to tell if one is within that margin. Signs are counted likewise. A percentage is null where the mean size is within the margin. Agreement between methods doesn't show that they're right.", "quantities": [{"quantity": "the residual resistivity, in µΩ·cm", "methods_and_checks": ["The Kubo–Greenwood formula on plane-wave DFT in VASP, with our own extrapolation from an added scattering rate η to none, in three glasses of about 140 atoms that a learned potential quenched, with their atoms at rest after relaxations by a learned potential and then PBEsol. The cells' scatter leaves a value unsure by several per cent or more, in all the methods alike, so close members' order is unsure. We haven't tested the size of the glass's cell, or the speed of its quench. This method missed its lab check on glasses. r²SCAN (or PBEsol, for one with moments) was off by a factor of 1.5 on average, where our limit for passing is 1.35, against the measured resistivities of 14 amorphous alloys of transition metals with Si, Al or N. It was too low for 12 of them, and sevenfold too low for the richest in Si. It also put two of Ti with Si in the wrong order, among three pairs that differ only in composition. All were of two elements, only one had N, and none had Cu, Ru, Rh, Ir, B, C, O or two transition metals."], "members": [{"member": "17.9 at.% Ta", "r²SCAN": 130.0, "PBEsol": 125.0, "LDA": 123.0}, {"member": "35.7 at.% Ta", "r²SCAN": 150.0, "PBEsol": 141.0, "LDA": 139.0}, {"member": "54.3 at.% Ta", "r²SCAN": 157.0, "PBEsol": 147.0, "LDA": 144.0}], "agreement": {"margin": 10.0, "all methods": {"on_each_member's_sign": {"agree": 3, "disagree": 0}, "on_each_pair's_order": {"agree": 2, "disagree": 0, "too_close_to_tell": 1}}, "PBEsol against r²SCAN": {"on_each_member's_sign": {"agree": 3, "disagree": 0}, "on_each_pair's_order": {"agree": 2, "disagree": 0, "too_close_to_tell": 1}, "mean_difference": -8.0, "mean_absolute_difference_as_percent_of_the_mean_size": 5.5, "mean_absolute_difference_in_changes_between_members_as_percent_of_their_mean_size": 18.5}, "LDA against r²SCAN": {"on_each_member's_sign": {"agree": 3, "disagree": 0}, "on_each_pair's_order": {"agree": 2, "disagree": 0, "too_close_to_tell": 1}, "mean_difference": -10.3, "mean_absolute_difference_as_percent_of_the_mean_size": 7.1, "mean_absolute_difference_in_changes_between_members_as_percent_of_their_mean_size": 22.2}}}]}